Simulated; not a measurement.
{"material": "amorphous Nd₀.₅Zr₀.₅O₁.₅N₀.₁₇ on GaN", "family": "amorphous insulators on GaN and silicon carbide", "design": {"channel": "GaN", "host": "Nd", "guest": "Zr", "share": 0.5, "nitrogen": 0.1}, "what": "one cell of amorphous Nd₀.₅Zr₀.₅O₁.₅N₀.₁₇", "formula": "Nd18Zr18N6O54", "method": "Quenched from the melt with the learned potential PET-MAD, which also gave the vibrations, and relaxed with its cell in r²SCAN (our DFT code). The gap with vibrations is from one snapshot, so its difference from the gap at rest is noisy. A gap is at Γ. It passes over one filled level for every 20 anions, and up to as many empty ones that are spread over fewer than ten atoms. The optical permittivity is from r²SCAN in VASP.", "check_against_measurements": {"summary": "Barriers for holes were compared with 18 photoemission values from three groups, mostly of simple oxides on GaN. A change of insulator within one group's values was 0.63 eV off, against 1.03 eV for predicting no change, but among the metal oxides alone it was hardly better than predicting no change. Barriers for electrons failed the same check (1.6 eV off, no better than no change), and oxynitrides, the interface's own dipole and the other properties are unchecked.", "properties": {"barrier for holes": {"bar": "missed, with an error in a change of 0.63 eV, where 0.5 was allowed and predicting no change gives 1.03", "least_change_taken_as_resolved": "0.65 eV"}}, "failed": {"barrier for electrons": "an error in a change of 1.63 eV, against a bar of 0.50 and 1.60 for predicting no change"}}, "known_limit": "Against 12 measured cases on GaN and SiC, ten of this method's conduction edges were within about 0.8 eV, as often high as low. MgO's was about 3 eV too low, and that of an oxide of Al and Ti 1.5 eV too high. So a change in the barrier for electrons between insulators was no better than predicting none. Where our DFT code holds a lanthanide's 4f shell in the core, it uses pslibrary's PAW files with an added f projector. That projector was set by agreement with VASP, so a repeat in VASP isn't wholly independent.", "caveats": ["The learned potential treated Nd as La. DFT has Nd with its 4f shell in the core, so the edges leave out any 4f levels.", "By our own rule, a cell is partly crystallised if its cations' strongest Bragg peak is over half a perfect crystal's. Glassy ones have 0.15 to 0.4 of it, and some lie between.", "The hybrid's gaps of these glasses can miss those of real films by about 2 eV either way. Silica's is 9.9 eV against a measured 8.9 (Afanas'ev and Stesmans, 2000), and MgO's barriers on GaN are 2.3 eV for holes and 0.1 for electrons, against a measured 1.2 and 2.8 (Supardan and colleagues, 2019)."], "quench_ps": 13.8, "partly_crystallised": false, "density_g_cm3": 6.013, "optical_permittivity_zz": 4.565, "gap_ev": {"r2scan": 3.771, "hse06": 4.691, "dielectric_dependent_pbe0": 5.177, "dielectric_dependent_pbe0_with_vibrations": 4.886}, "cations": {"Nd": {"anions_around": 7.056, "median_bond_angstrom": 2.452}, "Zr": {"anions_around": 5.667, "median_bond_angstrom": 2.095}}, "largest_force_left_ev_angstrom": 0.05, "structure_from_learned_potential": {"lattice_angstrom": [[11.381, 0.0, 0.0], [0.0, 11.381, 0.0], [0.0, 0.0, 11.381]], "sites_fractional": [["O", 0.4507, 0.768, 0.7338], ["Nd", 0.1242, 0.1448, 0.8557], ["O", 0.281, 0.9072, 0.84], ["O", 0.8045, 0.8851, 0.1345], ["Nd", 0.8091, 0.9841, 0.3465], ["O", 0.4671, 0.7576, 0.0288], ["O", 0.4141, 0.2194, 0.5077], ["Zr", 0.4374, 0.3888, 0.4615], ["O", 0.7708, 0.8518, 0.7533], ["O", 0.0819, 0.2844, 0.2267], ["O", 0.2265, 0.0505, 0.3911], ["O", 0.9018, 0.1055, 0.1769], ["O", 0.1278, 0.0452, 0.0288], ["Zr", 0.197, 0.2241, 0.3364], ["Nd", 0.5955, 0.4282, 0.9118], ["Nd", 0.1256, 0.8606, 0.3917], ["O", 0.8005, 0.1014, 0.7002], ["O", 0.1712, 0.5911, 0.4695], ["Zr", 0.3674, 0.6026, 0.0251], ["Zr", 0.9769, 0.1753, 0.5612], ["N", 0.4262, 0.8635, 0.4765], ["O", 0.6617, 0.1305, 0.2252], ["Zr", 0.4399, 0.7659, 0.3292], ["Nd", 0.0443, 0.5145, 0.6304], ["Nd", 0.2979, 0.0027, 0.639], ["N", 0.2754, 0.4841, 0.1276], ["O", 0.6338, 0.096, 0.4492], ["O", 0.6584, 0.5722, 0.7819], ["O", 0.1574, 0.3391, 0.8919], ["N", 0.2674, 0.7434, 0.2667], ["O", 0.3359, 0.1921, 0.2229], ["O", 0.8737, 0.4971, 0.5138], ["Zr", 0.735, 0.4948, 0.6394], ["Nd", 0.608, 0.8271, 0.607], ["O", 0.4405, 0.2872, 0.008], ["Zr", 0.7198, 0.0013, 0.8465], ["O", 0.8984, 0.0517, 0.9112], ["O", 0.7143, 0.6605, 0.0732], ["Zr", 0.4655, 0.8719, 0.8752], ["Zr", 0.1734, 0.7639, 0.8161], ["O", 0.7784, 0.8569, 0.5038], ["O", 0.9686, 0.7095, 0.5799], ["O", 0.063, 0.544, 0.2394], ["O", 0.8386, 0.2328, 0.4483], ["Zr", 0.396, 0.3549, 0.1638], ["Zr", 0.6362, 0.8108, 0.115], ["N", 0.5476, 0.0122, 0.7667], ["N", 0.7674, 0.3452, 0.2206], ["Zr", 0.9679, 0.9878, 0.0704], ["Nd", 0.3163, 0.3799, 0.7755], ["Zr", 0.681, 0.2566, 0.3565], ["O", 0.3814, 0.4694, 0.6037], ["O", 0.8308, 0.5885, 0.306], ["Zr", 0.2301, 0.566, 0.3002], ["O", 0.6185, 0.7405, 0.2821], ["Nd", 0.9401, 0.4006, 0.3372], ["Zr", 0.7744, 0.2081, 0.1027], ["O", 0.0092, 0.8068, 0.8407], ["Nd", 0.4535, 0.0631, 0.3415], ["O", 0.422, 0.0114, 0.9904], ["Nd", 0.0694, 0.4235, 0.0499], ["Nd", 0.8243, 0.6743, 0.8722], ["O", 0.0966, 0.0686, 0.6621], ["O", 0.5115, 0.4989, 0.0996], ["Zr", 0.4764, 0.1498, 0.899], ["Nd", 0.2693, 0.8983, 0.0939], ["O", 0.4136, 0.5214, 0.8813], ["Nd", 0.9464, 0.8983, 0.6563], ["Nd", 0.6411, 0.5368, 0.2524], ["Nd", 0.9349, 0.6967, 0.1644], ["O", 0.504, 0.2976, 0.7809], ["O", 0.0852, 0.2831, 0.4774], ["O", 0.8938, 0.2956, 0.9851], ["O", 0.9599, 0.5841, 0.9968], ["Nd", 0.3313, 0.6659, 0.5855], ["O", 0.7284, 0.34, 0.7392], ["O", 0.9366, 0.8002, 0.3494], ["Zr", 0.8435, 0.688, 0.4593], ["O", 0.4289, 0.5821, 0.3801], ["N", 0.6787, 0.1717, 0.9356], ["O", 0.6239, 0.373, 0.507], ["O", 0.1868, 0.8313, 0.6309], ["Nd", 0.6093, 0.1918, 0.6338], ["O", 0.5258, 0.3471, 0.2978], ["O", 0.4713, 0.9049, 0.2144], ["O", 0.6407, 0.8779, 0.9469], ["O", 0.8803, 0.5343, 0.7401], ["O", 0.2907, 0.3835, 0.3503], ["O", 0.2323, 0.717, 0.9804], ["O", 0.9695, 0.0185, 0.4704], ["Zr", 0.8416, 0.2393, 0.8263], ["O", 0.6842, 0.6403, 0.5408], ["O", 0.3186, 0.1568, 0.7928], ["O", 0.0638, 0.8708, 0.1641], ["O", 0.9794, 0.2705, 0.7172], ["O", 0.1981, 0.6036, 0.7404]]}, "structure_after_r2scan": {"lattice_angstrom": [[11.26, 0.098, -0.076], [0.098, 11.088, 0.11], [-0.076, 0.11, 11.474]], "sites_fractional": [["O", 0.4618, 0.7628, 0.7279], ["Nd", 0.1329, 0.14, 0.8557], ["O", 0.2834, 0.9139, 0.8175], ["O", 0.8029, 0.889, 0.1264], ["Nd", 0.8175, 0.9906, 0.3483], ["O", 0.4685, 0.7567, 0.0321], ["O", 0.4124, 0.2092, 0.5106], ["Zr", 0.433, 0.3865, 0.4641], ["O", 0.7715, 0.8524, 0.7524], ["O", 0.0748, 0.2834, 0.2337], ["O", 0.2287, 0.0477, 0.4136], ["O", 0.9051, 0.1026, 0.1803], ["O", 0.1331, 0.0476, 0.0331], ["Zr", 0.193, 0.2213, 0.3448], ["Nd", 0.5953, 0.4205, 0.9097], ["Nd", 0.1229, 0.8345, 0.4161], ["O", 0.8025, 0.103, 0.6993], ["O", 0.1747, 0.6163, 0.4628], ["Zr", 0.3713, 0.5995, 0.0222], ["Zr", 0.9748, 0.1785, 0.5682], ["N", 0.4303, 0.8628, 0.476], ["O", 0.6645, 0.1221, 0.2329], ["Zr", 0.444, 0.765, 0.3315], ["Nd", 0.0529, 0.5269, 0.6149], ["Nd", 0.2926, 0.0169, 0.6249], ["N", 0.2739, 0.484, 0.1267], ["O", 0.6317, 0.0893, 0.4565], ["O", 0.6702, 0.5716, 0.7987], ["O", 0.1559, 0.3365, 0.8998], ["N", 0.2693, 0.7471, 0.2656], ["O", 0.3293, 0.1838, 0.23], ["O", 0.8747, 0.4982, 0.5162], ["Zr", 0.7462, 0.5052, 0.6512], ["Nd", 0.6088, 0.8483, 0.6055], ["O", 0.429, 0.2821, 0.0034], ["Zr", 0.7201, 0.9995, 0.8485], ["O", 0.9025, 0.0539, 0.908], ["O", 0.7158, 0.6592, 0.081], ["Zr", 0.4629, 0.8652, 0.8693], ["Zr", 0.1762, 0.7673, 0.8047], ["O", 0.7791, 0.8637, 0.5031], ["O", 0.978, 0.7198, 0.5584], ["O", 0.0593, 0.5429, 0.2438], ["O", 0.8369, 0.2304, 0.449], ["Zr", 0.3928, 0.3449, 0.1612], ["Zr", 0.6338, 0.8168, 0.1168], ["N", 0.5491, 0.0131, 0.7628], ["N", 0.763, 0.3452, 0.2251], ["Zr", 0.9718, 0.9861, 0.0681], ["Nd", 0.3112, 0.3856, 0.7819], ["Zr", 0.6765, 0.2528, 0.36], ["O", 0.3559, 0.4593, 0.5989], ["O", 0.8254, 0.5849, 0.3099], ["Zr", 0.228, 0.5676, 0.2965], ["O", 0.6235, 0.7391, 0.2846], ["Nd", 0.9339, 0.3991, 0.3411], ["Zr", 0.7722, 0.2064, 0.108], ["O", 0.01, 0.8068, 0.8284], ["Nd", 0.4515, 0.0577, 0.3526], ["O", 0.4173, 0.005, 0.9811], ["Nd", 0.0668, 0.4182, 0.0554], ["Nd", 0.8253, 0.6793, 0.8781], ["O", 0.0919, 0.0647, 0.6685], ["O", 0.5138, 0.4876, 0.0937], ["Zr", 0.4727, 0.1486, 0.8928], ["Nd", 0.2703, 0.8913, 0.0976], ["O", 0.4156, 0.5241, 0.8776], ["Nd", 0.9394, 0.9008, 0.6527], ["Nd", 0.6388, 0.5332, 0.2444], ["Nd", 0.9231, 0.6938, 0.1655], ["O", 0.5027, 0.3003, 0.777], ["O", 0.081, 0.2928, 0.4834], ["O", 0.8889, 0.3003, 0.9906], ["O", 0.9594, 0.5837, 0.0026], ["Nd", 0.3431, 0.667, 0.5878], ["O", 0.7318, 0.3419, 0.7409], ["O", 0.9316, 0.8056, 0.3414], ["Zr", 0.8353, 0.6919, 0.4543], ["O", 0.4325, 0.5786, 0.3858], ["N", 0.6755, 0.1725, 0.9383], ["O", 0.6182, 0.3698, 0.5056], ["O", 0.1929, 0.8283, 0.6182], ["Nd", 0.613, 0.1967, 0.636], ["O", 0.5199, 0.3431, 0.2976], ["O", 0.4703, 0.9072, 0.2146], ["O", 0.6425, 0.8681, 0.9416], ["O", 0.8934, 0.5565, 0.7353], ["O", 0.2853, 0.3828, 0.3521], ["O", 0.2438, 0.7256, 0.9675], ["O", 0.9745, 0.0198, 0.4759], ["Zr", 0.8484, 0.2385, 0.8321], ["O", 0.6827, 0.6501, 0.5536], ["O", 0.316, 0.1643, 0.7814], ["O", 0.0613, 0.848, 0.1353], ["O", 0.9841, 0.2724, 0.7244], ["O", 0.2031, 0.6011, 0.7358]]}, "run_times": ["r²SCAN and HSE06 on the channel's crystal in our DFT code (4 atoms): 11 s on 16 vCPUs (Intel Xeon).", "melt, quench and vibrations of the glass with PET-MAD, 6 runs (96 atoms): 1,385 to 1,803 s each on 4 vCPUs (AMD EPYC).", "r²SCAN relaxation of the glass in our DFT code, 6 runs (96 atoms): 345 to 638 s each on 16 vCPUs (AMD EPYC, Intel Xeon).", "levels of the glass in our DFT code, once with HSE06 and twice with dielectric-dependent PBE0, 6 runs (96 atoms): 207 to 460 s each on 16 vCPUs (AMD EPYC, Intel Xeon).", "melt and quench of the insulator on the channel with PET-MAD, 10 runs (278 atoms): 1,035 to 2,094 s each on 16 vCPUs (AMD EPYC).", "r²SCAN relaxation of the stack in our DFT code, 10 runs (368 atoms): 467 to 1,259 s each on 16 vCPUs (AMD EPYC, Intel Xeon)."]}